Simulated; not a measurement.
{"formula": "Sr4Zr3O10", "space_group": "Pbca", "property": "Bader charges", "method": {"name": "r²SCAN, with Bader's analysis of the density", "program": "our DFT code", "known_error": "In our tests on over 100 crystals, our DFT code's and VASP's mean charges of an element differed by 0.01 e in the median, and by about 0.3 e at most, in perchlorates, where our DFT code's match a calculation with all the electrons."}, "notes": ["A Bader charge is not an oxidation state: in a salt it's usually smaller, and in an alloy it also counts how the atoms share the space.", "Our own script averages the atoms' charges, and gives any maximum of the density on a bond between two like atoms of a non-metal or metalloid to those atoms.", "The remaining notes are on the crystal's structure and ground state.", "The gap in r²SCAN is typically 20 to 30% too narrow, by our tests."], "caution": "The crystal's structure or ground state is in some doubt; see the notes after the results.", "values": {"mean_charges_e": {"Sr": 1.6, "Zr": 2.64, "O": -1.43}, "mean_basin_volumes_Å3": {"Sr": 16.9, "Zr": 9.9, "O": 15.0}}, "structure": {"cell": {"a": 5.817, "b": 5.832, "c": 29.125}, "sites": [["Sr", "8c", 0.0047, 0.0291, 0.4299], ["Sr", "8c", 0.0099, 0.5289, 0.794], ["Zr", "4a", 0, 0, 0], ["Zr", "8c", 0.0014, -0.0013, 0.1417], ["O", "8c", 0.0629, 0.5197, 0.288], ["O", "8c", 0.0717, 0.5177, 0.5704], ["O", "8c", 0.2133, 0.7132, 0.9894], ["O", "8c", 0.2137, 0.7138, 0.1506], ["O", "8c", 0.2149, 0.7146, 0.8689]], "relaxed_in": "r²SCAN", "starting_structure": "a calculated one from the Materials Project"}, "ground_state": {"method": "r²SCAN", "program": "our DFT code", "energy_above_hull_meV_per_atom": 5, "magnetic_order": "none"}, "notes_on_the_results": {"notes": ["The remaining notes are on the crystal's structure and ground state.", "Learned potentials relaxed some other structures of this formula and put them higher, and DFT didn't calculate them, so one may still be lower."]}, "run_times": {"this_property": ["Our DFT code, r²SCAN single point with Bader charges (68 atoms, 40 k-points): 50 s on 16 vCPUs (AMD EPYC)."]}}